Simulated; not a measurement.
{"formula": "SrTl3", "space_group": "Pm-3m", "property": "optical response and colour of a metal", "method": {"name": "r²SCAN", "program": "dft", "known_error": "In our tests on 21 metals, its reflectance near 633 nm missed the measured one by 4 percentage points in the median, but by 19 to 28 in copper, TiN and AuAl₂, and in an earlier test by 38 in VN."}, "notes": ["The spectrum is that of independent particles, without local fields or spin–orbit coupling. The free electrons' damping isn't calculated, but taken as 0.1 eV. The transitions between bands are smeared by 0.1 eV, and their lifetimes, which would smooth peaks and dips, are left out.", "A reflectance is a flat surface's at normal incidence, and the colour is that of its mirror reflection in daylight. They and ε are means over polarisations. The film is free-standing and has that mean ε, and the sunlight is AM1.5G. The sphere is far smaller than the wavelength, and a value for a range is a mean over photon energy.", "The lowest plasmon is taken as the first energy at which ε₁ rises through zero with an ε₂ under 2, or under 5 if that zero is sharp. The strongest peak of energy loss can lie far higher. Over 8 eV ε₁ often grazes zero, so the plasmon can be many eV wide, and another zero could have counted. Its energy hasn't been tested against measurement."], "caution": "The crystal's structure or ground state is in some doubt; see the notes after the results.", "structure": {"cell": {"a": 4.947}, "sites": [["Sr", "1a", 0, 0, 0], ["Tl", "3c", 0, 0.5, 0.5]], "relaxed_in": "r²SCAN", "starting_structure": "a calculated one from the Materials Cloud three-dimensional crystals database, as copied in the data set Massive Atomic Diversity"}, "values": {"unscreened_plasma_energy_of_free_electrons_eV": 7.14, "lowest_plasmon_eV": 9.94, "interband_onset_eV": null, "reflectance_percent": {"450 nm": 77, "550 nm": 84, "633 nm": 87, "650 nm": 88}, "permittivity_at_633_nm": {"ε1": -20, "ε2": 6.7}, "interband_ε2": {"0.5 eV": 86, "0.75 eV": 42, "1 eV": 33, "1.25 eV": 21, "1.5 eV": 14, "2 eV": 5.8, "3 eV": 3.3, "5 eV": 4.9}, "plasmonic_quality_−ε1/ε2_at_633_nm": 2.9, "colour_CIELAB": {"L*": 94, "a*": 0, "b*": 5, "C*": 5}, "sunlight_absorbed_by_an_opaque_piece_percent": 15, "daylight_through_a_10_nm_film_percent": 39, "absorption_of_a_small_sphere_in_water_um2_per_um3": {"400 to 700 nm": 20, "700 to 1350 nm": 1.8}, "mean_interband_ε2_from_800_to_2500_nm": 34}, "ground_state": {"method": "r²SCAN", "program": "dft", "energy_above_hull_meV_per_atom": 30, "magnetic_order": "none"}, "notes_on_the_results": {"notes": ["The mean ε₁ first rises through zero at 4.43 eV, but with an ε₂ of 3.1 that is too damped to count as a plasmon. With such a loss a zero counts only if its width is under a fifth of its energy, and this one's width is 2.25 eV. The lowest zero that is sharp, or has little loss, is the plasmon at 9.94 eV.", "Up to 8 eV, the mean ε₂ of the transitions between bands has a local peak of 5.6 at 5.3 eV. It is already over 1 at 0.3 eV, the lowest energy that is looked at, so no onset is given. A clear window, in which it stays under 1 just above the plasmon, is looked for only where the plasmon lies under 5 eV.", "Between 0.5 and 5 eV, a small sphere of it in water absorbs with its most prominent peak at 3.83 eV, where its cross-section for each volume is 177 μm² per μm³ and ε is −2.9 + 2.1i. The sphere's plasmon needs ε₁ near −3.5 and a small ε₂.", "The remaining notes are on the crystal's structure and ground state.", "Another structure of this formula, one from the Materials Project in space group P6_3/mmc, lies 11 meV per atom below the crystal.", "Spin–orbit coupling takes the ground state's density of states at the Fermi level from 0.55 to 0.34 per eV per atom. So large a change may come from a sharp peak, and is then unreliable."]}, "run_times": {"this_property": ["r²SCAN single point with independent-particle optics (4 atoms, 500 k-points, 39 empty bands): 62 s on 4 vCPUs (AMD EPYC)."]}}